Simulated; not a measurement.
{"formula": "MgZrAs", "space_group": "P4/nmm", "property": "optical response and colour of a metal", "method": {"name": "r²SCAN", "program": "dft", "known_error": "In our tests on 21 metals, its reflectance near 633 nm missed the measured one by 4 percentage points in the median, but by 19 to 28 in copper, TiN and AuAl₂, and in an earlier test by 38 in VN."}, "notes": ["The spectrum is that of independent particles, without local fields or spin–orbit coupling. The free electrons' damping isn't calculated, but taken as 0.1 eV. The transitions between bands are smeared by 0.1 eV, and their lifetimes, which would smooth peaks and dips, are left out.", "A reflectance is a flat surface's at normal incidence, and the colour is that of its mirror reflection in daylight. They and ε are means over polarisations. The film is free-standing and has that mean ε, and the sunlight is AM1.5G. The sphere is far smaller than the wavelength, and a value for a range is a mean over photon energy. The dip is the lowest clear local minimum from 390 to 750 nm, and its place is only rough.", "The lowest plasmon is taken as the first energy at which ε₁ rises through zero with an ε₂ under 2, or under 5 if that zero is sharp. The strongest peak of energy loss can lie far higher. Over 8 eV ε₁ often grazes zero, so the plasmon can be many eV wide, and another zero could have counted. Its energy hasn't been tested against measurement."], "structure": {"origin_choice": 2, "cell": {"a": 3.883, "c": 7.709}, "sites": [["Mg", "2a", 0.75, 0.25, 0], ["Zr", "2c", 0.25, 0.25, 0.3505], ["As", "2c", 0.25, 0.25, 0.7036]], "relaxed_in": "r²SCAN", "starting_structure": "a calculated one from the Alexandria database"}, "values": {"unscreened_plasma_energy_of_free_electrons_eV": 4.91, "least_unscreened_plasma_energy_over_polarisations_eV": 4.04, "polarisation_of_plasmon_and_onset": "across c", "lowest_plasmon_eV": 16.95, "interband_onset_eV": null, "reflectance_percent": {"450 nm": 47, "550 nm": 42, "633 nm": 41, "650 nm": 42}, "permittivity_at_633_nm": {"ε1": 6.5, "ε2": 13}, "dip_in_reflectance": {"wavelength_nm": 600, "reflectance_percent": 40}, "interband_ε2": {"0.5 eV": 8.4, "0.75 eV": 8.2, "1 eV": 8.7, "1.25 eV": 10, "1.5 eV": 15, "2 eV": 12, "3 eV": 17, "5 eV": 11}, "colour_CIELAB": {"L*": 71, "a*": 1, "b*": -5, "C*": 5}, "sunlight_absorbed_by_an_opaque_piece_percent": 50, "daylight_through_a_10_nm_film_percent": 31, "width_of_hyperbolic_range_eV": 0.0, "absorption_of_a_small_sphere_in_water_um2_per_um3": {"400 to 700 nm": 12, "700 to 1350 nm": 8.2}, "mean_interband_ε2_from_800_to_2500_nm": 10}, "ground_state": {"method": "r²SCAN", "program": "dft", "energy_above_hull_meV_per_atom": 120, "magnetic_order": "none"}, "notes_on_the_results": {"notes": ["The free electrons' plasma energy is 4.91 eV (5.3 across c and 4.0 along c). The plasmon is given for light polarised across c, where the crystal conducts best. That polarisation's ε₁ first rises through zero at 1.25 eV, but with an ε₂ of 10 that is too damped to count as a plasmon. The lowest zero that is sharp, or has little loss, is the plasmon at 16.95 eV.", "Up to 8 eV, the mean ε₂ of the transitions between bands has local peaks of 15 at 1.5 eV and 20 at 2.8 eV. For light polarised across c, the ε₂ of the transitions between bands is already over 1 at 0.3 eV, the lowest energy that is looked at, so no onset is given. A clear window, in which it stays under 1 just above the plasmon, is looked for only where the plasmon lies under 5 eV.", "At 633 nm, depending on the polarisation, it reflects 40% across c and 44% along c, a contrast of 3 points by the unrounded values.", "Between 0.5 and 5 eV, a small sphere of it in water absorbs with its most prominent peak at 1.19 eV, where its cross-section for each volume is 10 μm² per μm³ and ε is −2.9 + 9.5i for the polarisation that absorbs most. By 5 eV that cross-section has risen further, to 43. The sphere's plasmon needs ε₁ near −3.5 and a small ε₂.", "From 3.56 eV to 4.95 eV, ε₁ is negative for one polarisation and positive for another, and that is the widest of several such stretches. But to count as hyperbolic it has to be larger in size than ε₂ in both, and no such range is 0.05 eV wide. Within that stretch it comes nearest at 4.32 eV, where ε is 4.1 + 10i across c and −9.7 + 17i along c."]}, "run_times": {"this_property": ["r²SCAN single point with independent-particle optics (6 atoms, 512 k-points, 84 bands, k·p interpolation between the k-points): 69 s on 4 vCPUs (Intel Xeon)."]}}